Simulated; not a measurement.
{"formula": "K4InI5", "space_group": "I4/mmm", "property": "spin–orbit splittings at the band edges", "method": {"name": "r²SCAN with spin–orbit coupling", "program": "dft", "known_error": "In our tests on 11 semiconductors with no atom heavier than tellurium, r²SCAN's split-off energies were typically 5% under the measured ones (in Carrier and Wei, arXiv:cond-mat/0403409), while its gaps are usually too narrow, and its spin splittings have had only one test against measurement (Sakano et al., arXiv:1205.3005)."}, "notes": ["The bands, and so the gap, were made self-consistent with spin–orbit coupling, with no atom moved.", "The crystal has an inversion, which with time reversal keeps every level twofold, so no band's spins are split.", "Coordinates of k are in the reciprocal axes of the conventional cell.", "The remaining notes are on the crystal's structure and ground state.", "The gap of a halide in r²SCAN+rVV10 is typically 25 to 35% too narrow, by our tests."], "values": {"r²SCAN_gap_without_the_coupling_eV": 2.18, "r²SCAN_gap_with_the_coupling_eV": 2.11, "valence_top_at": "zone-boundary point k = (0.5, 0, 0.5)", "conduction_bottom_at": "zone-boundary point k = (0.5, 0, 0.5)", "valence_spin_splitting_meV": 0, "valence_spin_splitting_coefficient_α_eV_Å": 0, "conduction_spin_splitting_meV": 0, "conduction_spin_splitting_coefficient_α_eV_Å": 0}, "structure": {"cell": {"a": 4.934, "c": 34.964}, "sites": [["K", "4e", 0, 0, 0.2], ["K", "4e", 0, 0, 0.4006], ["In", "2a", 0, 0, 0], ["I", "2b", 0, 0, 0.5], ["I", "4e", 0, 0, 0.0996], ["I", "4e", 0, 0, 0.3002]], "relaxed_in": "r²SCAN+rVV10", "starting_structure": "a calculated one from the Alexandria database"}, "ground_state": {"method": "r²SCAN+rVV10", "program": "dft", "energy_above_hull_meV_per_atom": 14, "magnetic_order": "none"}, "notes_on_the_results": {"notes": ["Without the coupling, neither edge is a threefold level that lies clear of the other bands, so no split-off energy is given."]}, "run_times": {"this_property": ["r²SCAN single point, 2 runs (10 atoms): 8 s (25 k-points) and 16 s (128 k-points) on 4 vCPUs (Intel Xeon).", "r²SCAN single point with band energies, 2 runs (10 atoms, 25 k-points): 15 s (bands at 16 k-points) and 33 s (bands at 31 k-points) on 4 vCPUs (Intel Xeon).", "r²SCAN+SOC single point with band energies (10 atoms, 25 k-points, with a search for the band edges over many further k-points): 7 s on 16 vCPUs (AMD EPYC).", "Together these used 6.7 vCPU-minutes."]}}